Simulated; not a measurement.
{"material": "amorphous Si₈₅Ge₉Al₆ oxide", "family": "silicate glasses and oxynitrides", "design": {"base": "Si", "second": "Ge", "second_percent": 9, "third": "Al", "third_percent": 6, "fourth": null, "fourth_percent": 0, "nitrogen": 0}, "nominal_atomic_percent": {"Al": 2.02, "Ge": 3.03, "O": 66.33, "Si": 28.62}, "method": "One cell of this glass, which learned potentials quenched from the melt and DFT then relaxed. One cell's values scatter about the glass's. Springs kept the hot anions from pairing. So fast a quench leaves more disorder than a real glass has, and the composition may really crystallise or unmix. VASP then calculated the cells in r²SCAN+rVV10 at one k-point, without spin. A cell counts as relaxed if no force is over 0.15 eV/Å. A learned potential proposes how the ions follow a strain or a field, and directions in which it slides are pinned. That can leave one cell's modulus a fifth too high. The moduli are Voigt's averages, an upper bound. Neighbours are counted within 1.32 times the cation's usual distance to its three nearest anions, and their means are over the cations. The mean bond length averages each kind of bond's median. The formation energy is from the elements' crystals and molecules, whose runs had their own cutoff and k-meshes, with no correction. The electrons' responses are plain r²SCAN's. The spectrum is of independent electrons on a finer mesh, with the empty bands raised by HSE06's shift. Tauc's line is fitted where α is 30,000 to 100,000 per cm, and no gap is given where it ends well below the cells' lowest transitions. The index is at 633 nm, from ε∞ in a finite field, with that spectrum's dispersion.", "check_against_measurements": {"summary": "Against measurements on dense films and bulk glasses of oxides and oxynitrides, this method's mean error, and its root-mean-square error in a change, were: density 1% low and 5% (45 cases); Young's modulus 18% low and 21% (29 cases); index 1% high and 3% (34 cases); dielectric constant κ 3% low and 37% (76 cases); Tauc gap 13% low and 23% (31 cases, and 1 with no value). Over amorphous materials of all sorts, they were 1% high and 2% for 50 bond lengths, and 1% high and 13% for 53 coordination numbers. No formation energy or thermal conductivity was compared.", "properties": {"density": {"bar": "met", "least_change_taken_as_resolved": "12%"}, "Young's modulus": {"bar": "missed, with an error in a change of 21% (23% among films), against a bar of 11% and 64% for predicting no change", "least_change_taken_as_resolved": "26%"}, "refractive index": {"bar": "missed, with an error in a change of 4.1% among films, against a bar of 3.5% and 19% for predicting no change", "least_change_taken_as_resolved": "7%"}, "dielectric constant κ": {"bar": "missed, with an error in a change of 37% (45% among films), against a bar of 15% and 90% for predicting no change", "least_change_taken_as_resolved": "57%"}, "Tauc gap": {"bar": "missed, with an error in a change of 23%, against a bar of 9% and 39% for predicting no change", "least_change_taken_as_resolved": "26%"}, "mean bond length": {"bar": "missed, with an error in a change of 2.7% among films, against a bar of 2% and 22% for predicting no change", "least_change_taken_as_resolved": "4%"}, "mean coordination number": {"bar": "missed, with an error in a change of 13% (15% among films), against a bar of 10% and 69% for predicting no change", "least_change_taken_as_resolved": "17%"}}}, "atoms_in_the_cell": {"Al": 2, "Ge": 3, "O": 67, "Si": 29}, "density_g_per_cm3": 2.354, "youngs_modulus_gpa": 70.966, "mean_coordination": 4.0, "mean_bond_length_angstrom": 1.64, "formation_energy_ev_per_atom": -2.832, "static_dielectric_constant": 3.984, "refractive_index": 1.48, "tauc_gap_ev": 5.965, "bulk_modulus_gpa": 46.584, "shear_modulus_gpa": 28.475, "electronic_dielectric_constant": 2.167, "hse06_gap_between_levels_at_gamma_ev": 5.5, "failures": [], "structure_from_the_learned_potential": {"cubic_cell_side_angstrom": 11.526, "positions_angstrom": {"Al": [[7.402, 6.86, 0.082], [5.177, 2.241, 0.525]], "Ge": [[2.577, 7.772, 0.936], [3.72, 11.43, 10.146], [5.727, 4.603, 10.395]], "O": [[2.627, 2.456, 3.531], [9.502, 9.028, 3.964], [2.359, 4.224, 5.763], [4.196, 0.978, 11.353], [0.949, 8.447, 1.109], [6.865, 10.886, 11.455], [3.993, 3.228, 1.44], [11.044, 5.422, 9.615], [5.994, 2.962, 10.688], [11.501, 0.835, 11.095], [10.359, 7.965, 8.949], [5.276, 1.182, 4.154], [1.339, 8.525, 9.001], [0.975, 10.941, 1.438], [9.401, 0.598, 6.734], [11.305, 9.856, 10.672], [6.289, 5.592, 0.144], [5.282, 10.916, 2.13], [9.53, 1.589, 4.269], [0.933, 5.815, 4.235], [7.329, 9.708, 9.139], [10.757, 3.262, 8.488], [1.357, 4.234, 2.18], [4.391, 5.686, 6.56], [2.117, 5.958, 9.025], [1.649, 2.114, 1.0], [10.691, 7.17, 11.365], [10.378, 11.008, 3.112], [11.006, 10.308, 5.725], [7.496, 7.379, 7.786], [4.837, 10.071, 9.964], [8.534, 6.412, 10.013], [1.971, 6.745, 6.393], [4.936, 3.286, 5.743], [3.12, 7.637, 10.834], [3.657, 10.351, 6.677], [7.888, 10.758, 2.297], [3.98, 4.827, 10.344], [8.598, 6.767, 1.33], [2.619, 1.138, 5.941], [11.428, 5.013, 6.553], [11.0, 3.327, 11.257], [2.421, 6.424, 2.008], [10.965, 10.397, 8.207], [4.165, 8.055, 5.618], [5.142, 0.944, 6.789], [9.519, 3.212, 6.225], [0.807, 9.363, 3.626], [6.58, 8.309, 11.189], [6.146, 9.365, 6.823], [3.245, 0.603, 8.582], [2.183, 10.729, 10.624], [9.868, 8.949, 1.494], [11.135, 6.417, 2.222], [5.238, 10.13, 4.545], [3.488, 3.736, 8.024], [6.526, 5.12, 8.864], [3.699, 7.739, 8.174], [0.619, 0.969, 4.143], [8.758, 9.577, 6.963], [9.018, 5.233, 7.744], [3.083, 9.151, 1.992], [7.304, 1.938, 5.679], [6.528, 1.519, 1.436], [1.556, 3.625, 9.788], [10.733, 1.878, 1.947], [3.053, 11.409, 3.644]], "Si": [[10.205, 4.209, 7.271], [4.701, 11.288, 3.573], [3.82, 4.172, 6.497], [0.097, 2.088, 0.585], [2.552, 7.499, 9.301], [10.184, 6.714, 9.952], [10.747, 1.123, 3.348], [3.626, 0.401, 7.038], [11.486, 3.875, 9.809], [0.763, 10.968, 11.319], [10.104, 7.304, 1.323], [10.922, 9.803, 4.243], [6.36, 9.717, 10.46], [9.157, 9.875, 2.575], [1.051, 5.75, 2.631], [6.639, 11.469, 1.413], [2.517, 3.062, 2.008], [11.406, 9.198, 9.208], [3.543, 7.052, 6.696], [4.816, 9.485, 5.946], [2.824, 4.508, 9.294], [7.816, 5.99, 8.517], [5.691, 1.856, 5.57], [1.499, 9.593, 2.153], [7.43, 9.002, 7.699], [8.908, 1.81, 5.757], [2.244, 1.134, 4.345], [1.26, 5.427, 5.753], [9.975, 10.624, 6.958]]}}, "structure_relaxed_by_dft": {"cubic_cell_side_angstrom": 11.504, "positions_angstrom": {"Al": [[7.393, 6.836, 0.089], [5.176, 2.228, 0.527]], "Ge": [[2.594, 7.762, 0.944], [3.712, 11.397, 10.134], [5.71, 4.581, 10.379]], "O": [[2.613, 2.472, 3.527], [9.495, 9.006, 3.959], [2.346, 4.212, 5.786], [4.197, 0.956, 11.349], [0.963, 8.441, 1.104], [6.86, 10.856, 11.43], [4.0, 3.218, 1.432], [11.026, 5.414, 9.585], [5.976, 2.931, 10.647], [11.482, 0.834, 11.063], [10.325, 7.952, 8.925], [5.25, 1.189, 4.135], [1.331, 8.5, 8.993], [0.975, 10.932, 1.442], [9.386, 0.61, 6.723], [11.272, 9.828, 10.664], [6.287, 5.558, 0.153], [5.263, 10.901, 2.111], [9.495, 1.574, 4.252], [0.926, 5.775, 4.233], [7.325, 9.691, 9.119], [10.716, 3.246, 8.473], [1.363, 4.24, 2.141], [4.378, 5.678, 6.566], [2.128, 5.94, 8.996], [1.652, 2.107, 0.993], [10.685, 7.153, 11.338], [10.366, 10.985, 3.103], [10.996, 10.295, 5.719], [7.479, 7.373, 7.767], [4.829, 10.04, 9.944], [8.509, 6.396, 10.001], [1.961, 6.747, 6.377], [4.924, 3.28, 5.734], [3.128, 7.612, 10.816], [3.628, 10.33, 6.654], [7.866, 10.726, 2.302], [3.963, 4.808, 10.353], [8.592, 6.751, 1.328], [2.608, 1.149, 5.935], [11.401, 5.019, 6.563], [10.978, 3.334, 11.242], [2.437, 6.43, 2.04], [10.945, 10.387, 8.203], [4.157, 8.038, 5.591], [5.127, 0.931, 6.768], [9.502, 3.217, 6.193], [0.825, 9.348, 3.625], [6.564, 8.276, 11.159], [6.125, 9.362, 6.808], [3.239, 0.605, 8.576], [2.178, 10.69, 10.608], [9.856, 8.941, 1.478], [11.131, 6.423, 2.222], [5.216, 10.122, 4.526], [3.51, 3.711, 8.028], [6.49, 5.123, 8.848], [3.699, 7.739, 8.158], [0.608, 0.975, 4.146], [8.743, 9.567, 6.936], [8.988, 5.223, 7.733], [3.103, 9.148, 1.989], [7.285, 1.929, 5.664], [6.535, 1.518, 1.428], [1.546, 3.609, 9.76], [10.711, 1.874, 1.937], [3.029, 11.397, 3.625]], "Si": [[10.176, 4.203, 7.257], [4.677, 11.275, 3.552], [3.816, 4.162, 6.499], [0.098, 2.087, 0.576], [2.555, 7.485, 9.285], [10.16, 6.701, 9.929], [10.723, 1.124, 3.34], [3.607, 0.4, 7.028], [11.454, 3.863, 9.786], [0.757, 10.942, 11.302], [10.098, 7.296, 1.317], [10.918, 9.78, 4.242], [6.354, 9.688, 10.433], [9.146, 9.854, 2.571], [1.059, 5.745, 2.632], [6.631, 11.442, 1.406], [2.519, 3.062, 1.995], [11.378, 9.179, 9.197], [3.535, 7.048, 6.681], [4.797, 9.473, 5.926], [2.822, 4.488, 9.284], [7.789, 5.984, 8.501], [5.676, 1.852, 5.554], [1.518, 9.588, 2.152], [7.416, 8.995, 7.673], [8.887, 1.813, 5.741], [2.231, 1.149, 4.341], [1.251, 5.418, 5.757], [9.96, 10.617, 6.951]]}}, "run_times": ["melt and quench on the learned potential PET-MAD-S 1.6 (with VASP's single points, to correct its pressure), 6 runs (98 to 101 atoms): 5,626 to 8,913 s each on 4 vCPUs (AMD EPYC).", "r²SCAN+rVV10 relaxation in VASP, 6 runs (98 to 101 atoms): 393 to 1,511 s each on 16 vCPUs (AMD EPYC, Intel Xeon).", "r²SCAN response to a field in VASP, 4 runs (98 to 101 atoms): 1,288 to 2,755 s each on 16 vCPUs (AMD EPYC).", "r²SCAN+rVV10 force constants in VASP, 4 runs (98 to 101 atoms): 992 to 1,789 s each on 16 vCPUs (AMD EPYC, Intel Xeon).", "r²SCAN+rVV10 elastic constants in VASP, 6 runs (98 to 101 atoms): 1,671 to 3,699 s each on 16 vCPUs (AMD EPYC, Intel Xeon).", "HSE06 levels in VASP, 4 runs (98 to 101 atoms): 184 to 210 s each on 16 vCPUs (AMD EPYC).", "r²SCAN optical spectrum in VASP, 4 runs (98 to 101 atoms): 548 to 1,084 s each on 16 vCPUs (AMD EPYC).", "r²SCAN response to a field in VASP (again, by damped steps, as the Born charges had missed their sum rule), 2 runs (101 atoms): 2,436 to 3,409 s each on 16 vCPUs (AMD EPYC)."]}